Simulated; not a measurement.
{"step": "Si(CH3)2* → SiCH3* + CH3*", "face": "Mo(110)", "about": "Part of a network of reactions for the thermal atomic layer deposition of Mo on itself. The slab was cut from the crystal at rev-vdW-DF2's lattice (a = 3.149 Å), and is 6.7 Å thick, with its lowest 50% of atoms held. In rev-vdW-DF2's tests of this slab with Cl, CO and an adatom, a finer k-mesh than the energies' moved an energy of adsorption by up to 0.03 eV (1.5%), a wider cell (where the site was the same) by 0.02 eV (0.8%), and more held layers by 0.02 eV (0.9%), where the percentages are of those energies' mean size. ", "method": "Plane-wave PAW DFT in our DFT code. rev-vdW-DF2 made the structures and vibrations, from starts that learned potentials proposed, and r²SCAN+rVV10, optB88-vdW and RPBE are single points on those structures. optB88-vdW is close kin to rev-vdW-DF2, so their agreement shows little, and RPBE has no dispersion, so it binds large fragments too weakly. A star marks what is adsorbed. Each fragment is alone in its cell on a clean face, where a film that grows is crowded and rough. Energies are electronic, with no zero-point energy unless they say so. The slab is Mo64, with its lowest 32 atoms held, in a cell of 1.12 nm² by 25 Å, with a dipole correction. Its k-mesh is 2×2 shifted for structures and 3×3 for energies, which are extrapolated from a Gaussian smearing of 0.2 eV. Each energy had a search for lower electronic states. rev-vdW-DF2's also tested for a magnet, and the other methods have spin only where it found one. Wavenumbers are with the slab held still, so by the reduced mass the stretch of a bond to one of its atoms is too low, by up to about half where that atom is much the lighter. Reactants and products are each at their lowest found, and apart, from runs that aren't among those timed here. Atoms count as bonded within 1.22 times the sum of their covalent radii plus 0.1 Å, and hollows of different stacking aren't told apart.", "search": "The learned potential PET-MAD began 18 scans and 40 guesses with the bonds half made, and refined the lowest, which it also tried at 24 other places. Another learned potential climbed from 32 copies of the lowest tops. DFT tried 3 of the lowest paths, and a lower one may exist. Moves between sites and conformers are taken to be faster than the step. One calculator jumped between all these structures, which is the likely cause of any warning on its trajectory's energy.", "known_errors": ["Against 15 barriers of small molecules on Ru, Rh, Ir and NiAl, derived from measurements (three are those of functionals that match molecular beams, one of them RPBE), the mean absolute error was 0.41 eV (46% of the mean size) in rev-vdW-DF2, 0.50 (55%) in r²SCAN+rVV10, 0.35 (39%) in optB88-vdW and 0.16 (18%) in RPBE. On average rev-vdW-DF2 put the 7 from the gas 0.56 eV (77%) too low, the 5 splittings on the surface 0.29 eV (31%) too low and the 3 recombinations 0.28 eV (22%) too high. In rev-vdW-DF2, 29 differences between them of over 0.2 eV (0.87 on average) were 58% off, and 86% had the right sign. So rev-vdW-DF2 missed our pass mark (0.2 eV and 25%, with differences under 50% off and 85% right in sign). RPBE met it. Trends between faces are barely tested. No measured case had a halogen, a precursor or a large ligand, or was on Mo or a silicide.", "A random 162 steps were searched again on PET-MAD alone, about three times as hard and from another seed. In rev-vdW-DF2 its top was over 0.1 eV lower (about 14% of a typical barrier) in 24, and that much higher in 11. Only 10 of the lower ones were converged saddles that lead to the products, and those were at most 0.5 eV lower.", "As a test of the program alone, VASP made r²SCAN+rVV10 single points on the same structures for 1099 steps of smaller fragments without spin. Its barriers differed from our DFT code's by a mean 0.004 eV (0.6% of their mean size), and by at most 0.03."], "outcome": "The top is a saddle that was converged on DFT's forces, with a negative curvature along its mode. DFT relaxations from its two sides gave the structures before and after it. Those could stop at 0.05 eV/Å, so either may be a shelf and no true minimum.", "top_above_the_reactants_eV": {"rev-vdW-DF2": 0.22, "r²SCAN+rVV10": 0.22, "optB88-vdW": 0.25, "RPBE": 0.28, "range": "0.06 eV, 25% of their mean size (0.03 eV without RPBE)"}, "reaction_energy_eV": {"rev-vdW-DF2": -0.9, "r²SCAN+rVV10": -0.99, "optB88-vdW": -0.83, "RPBE": -0.81, "range": "0.18 eV, 20% of their mean size (0.16 eV without RPBE)", "signs": "agree"}, "rates": {"about": "By transition-state theory, at kT/h over the highest in free energy of the top and the two sides, with no tunnelling, diffusion or count of equivalent paths. Where two fragments meet, a constant is per site, and is to be multiplied by both coverages. The adsorbate's atoms vibrate harmonically on a rigid slab, with imaginary modes and those under 50 cm⁻¹ raised to that, which understates the entropy of what is loosely bound.", "°C": [200, 300, 400], "forward": {"rev-vdW-DF2_zero_point_change_to_the_top_eV": -0.04, "rev-vdW-DF2_prefactor_over_the_top_at_300_°C_per_s": "3.2e+12", "log10_rate_constant_per_s": {"rev-vdW-DF2": [10.5, 10.9, 11.2], "r²SCAN+rVV10": [10.5, 10.9, 11.2], "optB88-vdW": [10.2, 10.6, 10.9], "RPBE": [9.8, 10.3, 10.7], "range": [0.7, 0.6, 0.5], "range_without_RPBE": [0.3, 0.3, 0.3]}}, "backward": {"rev-vdW-DF2_zero_point_change_to_the_top_eV": 0.02, "rev-vdW-DF2_prefactor_over_the_top_at_300_°C_per_s": "4.6e+12", "log10_rate_constant_per_s": {"rev-vdW-DF2": [0.5, 2.7, 4.2], "r²SCAN+rVV10": [-0.4, 1.9, 3.5], "optB88-vdW": [0.9, 3.0, 4.4], "RPBE": [0.8, 2.9, 4.4], "range": [1.3, 1.1, 0.9], "range_without_RPBE": [1.3, 1.1, 0.9]}}}, "in_rev-vdW-DF2": {"apart": {"Si(CH3)2*": "Si to 4 Mo; C to 1 Mo", "CH3*": "C to 3 Mo", "SiCH3*": "Si to 4 Mo"}, "along_the_path": {"before": {"eV_against_the_top_on_the_structures_mesh": -0.21, "parting_C1–Si5_Å": 1.94, "bonded": "C to 1 Mo; Si to 4 Mo"}, "top": {"eV_against_the_top_on_the_structures_mesh": 0.0, "parting_C1–Si5_Å": 2.2, "bonded": "C to 1 Mo; Si to 4 Mo"}, "after": {"eV_against_the_top_on_the_structures_mesh": -1.06, "parting_C1–Si5_Å": 3.52, "bonded": "C to 3 Mo; H to 1 Mo (×2); Si to 4 Mo"}}, "at_the_top": {"bonds_to_the_slab_Å": {"C1–Mo(s)": [2.45], "Si5–Mo(s)": [2.48, 2.48, 2.75, 3.02]}, "own_bonds_Å": {"C1–H2": 1.1, "C1–H3": 1.13, "C1–H4": 1.1, "C1–Si5": 2.2, "Si5–C6": 1.89, "C6–H7": 1.1, "C6–H8": 1.1, "C6–H9": 1.1}, "bader_charge_e": -0.39, "bader_charges_e": {"C1": -0.53, "H2": 0.04, "H3": -0.04, "H4": 0.03, "Si5": 0.74, "C6": -0.7, "H7": 0.02, "H8": 0.03, "H9": 0.02}, "work_function_eV": {"clean": 4.84, "with_it": 4.34}, "d_band_centre_of_the_bonded_atoms_when_clean_eV": -0.21, "largest_move_of_a_slab_atom_Å": 0.08, "wavenumbers_cm-1": "268i 66 106 117 145 158 211 238 290 378 581 683 690 726 773 1174 1219 1313 1388 1398 1405 2572 2934 2936 3004 3016 3034", "structure_Å": "C1 0.00 0.00 2.32; H2 0.38 -0.70 3.09; H3 -0.88 -0.59 1.94; H4 -0.43 0.89 2.81; Si5 1.90 1.02 1.89; C6 2.29 1.19 3.73; H7 1.50 1.75 4.25; H8 3.24 1.74 3.82; H9 2.41 0.20 4.20; Mo(s) 0.85 -0.25 0.04; Mo(s) -0.02 2.43 0.03; Mo(s) 3.58 -0.19 0.08; Mo(s) 2.70 2.43 0.01"}}, "run_times": ["a search for a fragment's poses with the learned potential PET-MAD (73 atoms): 299 s on 16 vCPUs (AMD EPYC).", "a search for a step's saddles with the learned potential PET-MAD (73 atoms): 702 s on 16 vCPUs (AMD EPYC).", "rev-vdW-DF2 search for a saddle and its ends in our DFT code, with the learned potential PET-MAD choosing the steps, 2 runs (73 atoms): 467 to 790 s each on 16 vCPUs (AMD EPYC, Intel Xeon).", "rev-vdW-DF2 relaxation of a slab in our DFT code (64 atoms): 29 s on 16 vCPUs (AMD EPYC).", "rev-vdW-DF2 single point on a slab in our DFT code, with a search for lower electronic states, 3 runs (64 to 73 atoms): 20 to 392 s each on 16 vCPUs (AMD EPYC, Intel Xeon).", "r²SCAN+rVV10 single point on a slab in our DFT code, with a search for lower electronic states, 2 runs (64 to 73 atoms): 166 to 909 s each on 16 vCPUs (AMD EPYC, Intel Xeon).", "optB88-vdW single point on a slab in our DFT code, with a search for lower electronic states, 2 runs (64 to 73 atoms): 41 to 53 s each on 16 vCPUs (AMD EPYC).", "RPBE single point on a slab in our DFT code, with a search for lower electronic states, 2 runs (64 to 73 atoms): 45 to 97 s each on 16 vCPUs (AMD EPYC, Intel Xeon).", "searches for saddles and their ends with a learned potential, and not DFT (73 atoms): 20 s on one shared H100.", "rev-vdW-DF2 force constants of an adsorbate by finite differences in our DFT code, 2 runs (73 atoms): 371 to 657 s each on 16 vCPUs (AMD EPYC)."]}